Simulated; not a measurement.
{"formula": "BaPbF6", "space_group": "R-3", "property": "band gap", "method": {"name": "HSE06, without phonons or spin–orbit coupling, but for the values that name the coupling", "program": "dft", "known_error": "In our tests on ten ionic halides to which it gave 4 to 6 eV, HSE06 was 1.1 to 2.6 eV narrower than the measured band gap."}, "notes": ["HSE06's band edges were sought on its k-mesh, at points where the ground state's bands lie at or near their edges, and where its own levels pointed to a narrower gap. So a place that symmetry doesn't fix is usually taken from those bands, and is only rough.", "The change that spin–orbit coupling makes to the gap is from HSE06 made self-consistent with it.", "Coordinates of k are in the reciprocal axes of the conventional cell."], "values": {"band_gap_eV": 5.36, "gap_type": "indirect", "valence_top_at": "near k = (0.17, 0.11, 0.82)", "conduction_bottom_at": "Γ", "least_direct_gap_eV": 5.51, "least_direct_gap_at": "Γ", "band_gap_with_spin_orbit_eV": 5.37, "least_direct_gap_with_spin_orbit_eV": 5.51}, "structure": {"cell": {"a": 7.449, "c": 7.517}, "sites": [["Ba", "3a", 0, 0, 0], ["Pb", "3b", 0, 0, 0.5], ["F", "18f", 0.059, 0.2379, 0.6768]], "relaxed_in": "r²SCAN", "starting_structure": "a calculated one from the Materials Cloud three-dimensional crystals database, as copied in the data set Massive Atomic Diversity"}, "ground_state": {"method": "r²SCAN", "program": "dft", "energy_above_hull_meV_per_atom": 0, "band_gap_eV": 4.04, "band_gap_with_spin_orbit_eV": 4.06, "magnetic_order": "none"}, "run_times": {"this_property": ["HSE06 single point with band energies, 2 runs (8 atoms, 54 k-points): 6 s (bands at 2 k-points) and 14 s (bands at 4 k-points) on 16 vCPUs (AMD EPYC).", "HSE06+SOC single point with band energies (8 atoms, 54 k-points, bands at 2 k-points): 67 s on 16 vCPUs (AMD EPYC).", "Together these used 23 vCPU-minutes."]}}